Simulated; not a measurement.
{"formula": "ZnCoON", "space_group": "P4/nmm", "property": "magnetic ordering temperature, exchange couplings and magnons", "method": {"name": "r²SCAN fit to collinear orders' energies, with a classical Monte Carlo", "program": "The DFT code and UppASD 6.0.2", "known_error": "On insulators in our tests, it came within a quarter of the measured ordering temperature for 8 of 17, and was mostly too high."}, "notes": ["These values belong to the calculated collinear order, which may well not be the real one, and another order would have others.", "The couplings are from the energies of collinear orders, with the relaxed crystal held. 18 runs were made, in cells of up to 32 atoms. The k-meshes have 48 to 192 points.", "The Curie–Weiss temperature is much rougher than an ordering temperature, and can have the wrong sign where couplings compete.", "A coupling's neighbours are the number of such pairs that an atom of its first site has, on average.", "With the same couplings, quantum spins S would have mean-field and Curie–Weiss temperatures (S + 1)/S times as large as these classical ones.", "The remaining notes are on the crystal's structure and ground state.", "r²SCAN can choose the wrong magnetic order, or give one to a crystal that really has none."], "caution": "Some of these results are doubtful; see the notes after them.", "structure": {"origin_choice": 2, "cell": {"a": 3.719, "c": 6.844}, "sites": [["Zn", "2a", 0.75, 0.25, 0], ["Co", "2c", 0.25, 0.25, 0.3964], ["O", "2b", 0.75, 0.25, 0.5], ["N", "2c", 0.25, 0.25, 0.1281]], "relaxed_in": "r²SCAN", "starting_structure": "a calculated one from the Open Quantum Materials Database"}, "values": {"neel_temperature_K": 376, "mean_field_temperature_K": 1010, "curie_weiss_temperature_K": -1430, "model_keeps_the_order": true, "magnon_bandwidth_meV": 153, "fastest_magnon_speed_km_per_s": 50, "mean_spins_with_what_they_induce_μB": {"Co": 4.0}, "chief_couplings": [{"pair": "Co–Co", "distance_Å": 2.99, "neighbours": 4, "spins": "half opposed", "J_meV": 8.8}, {"pair": "Co–Co", "distance_Å": 3.72, "neighbours": 4, "spins": "opposed", "J_meV": -75.3}, {"pair": "Co–Co", "distance_Å": 5.26, "neighbours": 4, "spins": "parallel", "J_meV": -8.0}, {"pair": "Co–Co", "distance_Å": 6.03, "neighbours": 4, "spins": "half opposed", "J_meV": -16.1}, {"pair": "Co–Co", "distance_Å": 7.44, "neighbours": 4, "spins": "parallel", "J_meV": -1.7}]}, "ground_state": {"method": "r²SCAN", "program": "dft", "energy_above_hull_meV_per_atom": 366, "magnetic_order": "antiferromagnetic", "kind_of_order_is_decided_in_this_method": false}, "notes_on_the_results": {"notes": ["They are fitted to E = −Σ J e·e over pairs of unit vectors, so a positive J favours parallel spins. There are 7 couplings, out to 7.4 Å, which take in those of longer bonds. Of the couplings, 2 are too small to tell from none, and taken as none. The fit misses the energies by 2.5 meV per spin, where those energies span 350 meV per spin.", "All of one atom's couplings add up to: Co +262 meV. In such a sum each counts as positive where it favours this order. In the model, parallel spins lie 316 meV per spin above this order, with the structure held.", "In the model this order is stable against every small turn, so no spiral, canting or other order lies lower.", "In one direction its order has next to no stiffness, since its layers or chains are hardly coupled or since couplings cancel, and a lone layer or chain of such spins never quite orders. So the Monte Carlo's figure is only an estimate: the temperature at which the order spreads across the finite sample that was simulated, or across one of its layers. Whether and where the real crystal orders would depend on its anisotropy and on quantum fluctuations, which are left out.", "The magnons are from linear spin-wave theory without anisotropy. The long waves' speed in the slowest direction couldn't be settled.", "The remaining notes are on the crystal's structure and ground state.", "The magnetic order is undecided, since the states that were compared may fill their orbitals differently.", "Without a U, the gap in r²SCAN of a compound with moments on an open d shell can be several times too narrow."]}, "run_times": {"this_property": ["r²SCAN single point, 11 runs (spin-polarised): from 10 s (8 atoms, 192 k-points) to 26 s (16 atoms, 108 k-points) on 4 vCPUs (AMD EPYC), summing to 3.3 min.", "r²SCAN single point, 7 runs (spin-polarised): from 9 s (16 atoms, 108 k-points) to 15 s (32 atoms, 54 k-points) on 16 vCPUs (AMD EPYC), summing to 88 s.", "UppASD, classical Heisenberg Monte Carlo temperature scan with the model's ground state and spin waves (4 spins and 40 couplings per cell, supercells of some thousands of spins): 37 s on 16 vCPUs (AMD EPYC).", "Together these used 46 vCPU-minutes."]}}